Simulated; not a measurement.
{"series": "abstraction by a radical, as the strain changes (reaction: H(g) + H* → H₂(g); crystal: Si; face: (001)-2×1; cover of the other sites: H; at a surface Si atom)", "what_changes": "the strain", "about": "These values are gathered from the members' own records, and the series may have further members that aren't given here. A pair of members is compared in the methods that have both. The methods disagree on it if two put it in opposite orders, each by more than any stated margin, and it's otherwise too close to tell if one is within that margin. Signs are counted likewise. A percentage is null where the mean size is within the margin. Agreement between methods doesn't show that they're right.", "quantities": [{"quantity": "the largest rise on the whole way from the reactants to the products, any desorption included, in eV", "methods_and_checks": ["Plane-wave PAW DFT on slabs in the DFT code, with no zero-point terms. A learned potential proposed the structures, r²SCAN+rVV10 converged them, and any other method is a single point on those. This sort of step missed our check against measurements. Against 3 measured activation energies for an H atom to take hydrogen from silicon or diamond, with zero-point terms added and the lowest of our mechanisms for each, r²SCAN+rVV10 was off by 0.15 eV on average (131% of their mean size), and too low in each. Most of that error is diamond's, as silicon has almost no barrier. RPBE has no dispersion term, so can put a state that dispersion binds, as it does a large adsorbed molecule, far too high. The methods' agreement is therefore also counted without it. A value “on a cluster” is a hybrid's on the slab, corrected to the named method on a cluster that is cut from it, and so isn't independent of that hybrid's."], "members": [{"member": "strained by −3.0% in its plane", "note": "No saddle was found.", "r²SCAN+rVV10": 0.03, "CCSD(T) on a cluster": 0.05, "HSE06-D3(BJ)": 0.07, "rev-vdW-DF2": 0.05, "RPBE": 0.0, "ωB97M-V on a cluster": 0.06}, {"member": "strained by −1.5% in its plane", "note": "No saddle was found.", "r²SCAN+rVV10": 0.0}, {"member": "none", "note": "No saddle was found.", "r²SCAN+rVV10": 0.0}, {"member": "strained by +1.5% in its plane", "note": "No saddle was found.", "r²SCAN+rVV10": 0.0}, {"member": "strained by +3.0% in its plane", "note": "No saddle was found.", "r²SCAN+rVV10": 0.0}]}, {"quantity": "the reaction energy, in eV", "methods_and_checks": ["Plane-wave PAW DFT on slabs in the DFT code, with no zero-point terms. A learned potential proposed the structures, r²SCAN+rVV10 converged them, and any other method is a single point on those. This sort of step missed our check against measurements. Against 3 measured activation energies for an H atom to take hydrogen from silicon or diamond, with zero-point terms added and the lowest of our mechanisms for each, r²SCAN+rVV10 was off by 0.15 eV on average (131% of their mean size), and too low in each. Most of that error is diamond's, as silicon has almost no barrier. RPBE has no dispersion term, so can put a state that dispersion binds, as it does a large adsorbed molecule, far too high. The methods' agreement is therefore also counted without it. A value “on a cluster” is a hybrid's on the slab, corrected to the named method on a cluster that is cut from it, and so isn't independent of that hybrid's."], "members": [{"member": "strained by −3.0% in its plane", "r²SCAN+rVV10": -1.14, "CCSD(T) on a cluster": -1.09, "HSE06-D3(BJ)": -1.06, "rev-vdW-DF2": -1.26, "RPBE": -1.2, "ωB97M-V on a cluster": -1.03}, {"member": "strained by −1.5% in its plane", "r²SCAN+rVV10": -1.15, "CCSD(T) on a cluster": -1.03, "HSE06-D3(BJ)": -1.07, "rev-vdW-DF2": -1.27, "RPBE": -1.21, "ωB97M-V": -0.98}, {"member": "none", "r²SCAN+rVV10": -1.16, "CCSD(T) on a cluster": -1.04, "HSE06-D3(BJ)": -1.08, "rev-vdW-DF2": -1.28, "RPBE": -1.22, "ωB97M-V": -0.99}, {"member": "strained by +1.5% in its plane", "r²SCAN+rVV10": -1.18, "CCSD(T) on a cluster": -1.06, "HSE06-D3(BJ)": -1.1, "rev-vdW-DF2": -1.29, "RPBE": -1.23, "ωB97M-V": -1.0}, {"member": "strained by +3.0% in its plane", "r²SCAN+rVV10": -1.19, "CCSD(T) on a cluster": -1.13, "HSE06-D3(BJ)": -1.11, "rev-vdW-DF2": -1.3, "RPBE": -1.24, "ωB97M-V on a cluster": -1.08}], "agreement": {"margin": 0.03, "all methods but CCSD(T) on a cluster and RPBE and ωB97M-V on a cluster": {"on_each_member's_sign": {"agree": 5, "disagree": 0}, "on_each_pair's_order": {"agree": 1, "disagree": 0, "too_close_to_tell": 9}}, "all methods": {"on_each_member's_sign": {"agree": 5, "disagree": 0}, "on_each_pair's_order": {"agree": 1, "disagree": 0, "too_close_to_tell": 9}}, "HSE06-D3(BJ) against r²SCAN+rVV10": {"on_each_member's_sign": {"agree": 5, "disagree": 0}, "on_each_pair's_order": {"agree": 3, "disagree": 0, "too_close_to_tell": 7}, "mean_difference": 0.08, "mean_absolute_difference_as_percent_of_the_mean_size": 6.9, "mean_absolute_difference_in_changes_between_members_as_percent_of_their_mean_size": null}, "rev-vdW-DF2 against r²SCAN+rVV10": {"on_each_member's_sign": {"agree": 5, "disagree": 0}, "on_each_pair's_order": {"agree": 1, "disagree": 0, "too_close_to_tell": 9}, "mean_difference": -0.116, "mean_absolute_difference_as_percent_of_the_mean_size": 10.0, "mean_absolute_difference_in_changes_between_members_as_percent_of_their_mean_size": null}, "ωB97M-V against r²SCAN+rVV10": {"on_each_member's_sign": {"agree": 3, "disagree": 0}, "on_each_pair's_order": {"agree": 0, "disagree": 0, "too_close_to_tell": 3}, "mean_difference": 0.173, "mean_absolute_difference_as_percent_of_the_mean_size": 14.9, "mean_absolute_difference_in_changes_between_members_as_percent_of_their_mean_size": null}, "CCSD(T) on a cluster against r²SCAN+rVV10": {"on_each_member's_sign": {"agree": 5, "disagree": 0}, "on_each_pair's_order": {"agree": 2, "disagree": 0, "too_close_to_tell": 8}, "mean_difference": 0.094, "mean_absolute_difference_as_percent_of_the_mean_size": 8.1, "mean_absolute_difference_in_changes_between_members_as_percent_of_their_mean_size": null}, "RPBE against r²SCAN+rVV10": {"on_each_member's_sign": {"agree": 5, "disagree": 0}, "on_each_pair's_order": {"agree": 1, "disagree": 0, "too_close_to_tell": 9}, "mean_difference": -0.056, "mean_absolute_difference_as_percent_of_the_mean_size": 4.8, "mean_absolute_difference_in_changes_between_members_as_percent_of_their_mean_size": null}, "ωB97M-V on a cluster against r²SCAN+rVV10": {"on_each_member's_sign": {"agree": 2, "disagree": 0}, "on_each_pair's_order": {"agree": 1, "disagree": 0}, "mean_difference": 0.11, "mean_absolute_difference_as_percent_of_the_mean_size": 9.4, "mean_absolute_difference_in_changes_between_members_as_percent_of_their_mean_size": 0.0}}}]}